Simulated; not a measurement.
{"step": "Ti(N(CH3)2)2Cl2* → Ti(CH3NCH2)(N(CH3)2)Cl2* + H*", "covered_by": "Ti*, 25 in the cell, or 17.9 a nm²", "face": "Al₃Ti(110)", "about": "Part of a network of reactions for the thermal atomic layer deposition of Al3Ti on itself. The slab was cut from the crystal at rev-vdW-DF2's lattice (a = 3.833, c = 8.610 Å), and is 8.1 Å thick, with its lowest 57% of atoms held and Al outermost. In rev-vdW-DF2 it had the lowest surface energy of 23 endings of 9 low-index faces that aren't polar, each in its smallest cell, at chemical potentials midway between those of the film's equilibria with its two neighbouring solids. In rev-vdW-DF2's tests of this slab with Cl, CO and an adatom, a finer k-mesh than the energies' moved an energy of adsorption by up to 0.03 eV (1.9%), a wider cell (where the site was the same) by 0.007 eV (0.5%), and more held layers by 0.07 eV (4.5%), where the percentages are of those energies' mean size.", "method": "Plane-wave PAW DFT in our DFT code. rev-vdW-DF2 made the structures and vibrations, from starts that learned potentials proposed, and r²SCAN+rVV10, optB88-vdW and RPBE are single points on those structures. optB88-vdW is close kin to rev-vdW-DF2, so their agreement shows little. RPBE has no dispersion, so it binds large fragments too weakly, to the slab and to each other. A star marks what is adsorbed. Energies are electronic, with no zero-point energy unless they say so. PET-MAD ran with D3 dispersion. The slab is Al66Ti18, with its lowest 48 atoms held, in a cell of 1.40 nm² by 27.5 Å, with a dipole correction. Its k-mesh is 2×2 shifted for structures and 3×3 shifted for energies, which are extrapolated from a Gaussian smearing of 0.2 eV. Each energy had a search for lower electronic states. rev-vdW-DF2's also tested for a magnet, and the other methods have spin only where it found one. But r²SCAN+rVV10, which favours magnets, was tried with spin on this layer in any case. In a bond or a structure the slab's atoms are marked (s) and the layer's (l), and z is from the slab's highest atom under the layer alone. Atoms count as bonded within 1.22 times the sum of their covalent radii plus 0.1 Å, and hollows of different stacking aren't told apart. Wavenumbers are with the slab held still, so by the reduced mass the stretch of a bond to one of its atoms is too low, by up to about half where that atom is much the lighter. The layer is held still too, so the stretch of a heavy atom's bond to one of its light atoms can be several times too low. The layer serves as the surface. Its atoms stay near their places in the lowest arrangement found in which all touch the slab, and none of the slab's moves by over about 1.8 Å. Each energy is taken against that layer alone. Whatever the equation names is added to the whole layer. Whether such a layer would form, or last at a process's temperature, isn't tested here. Each reactant and product is at its lowest found, in a cell of its own with the whole layer.", "the_layer_alone_in_rev-vdW-DF2": {"copies_by_their_bonds": {"Ti to 1 Al": 11, "Ti to 4 Al and 1 Ti": 6, "Ti to 5 Al": 6, "Ti to 2 Al": 2}, "contacts_of_bonding_length_between_copies": {"Ti–Ti": 77}, "it_rebuilds_the_face": "It moves atoms of the slab by up to about 1.1 Å."}, "search": "The learned potential PET-MAD began 18 scans and 40 guesses with the bonds half made, and refined the lowest. DFT tried 3 of its lowest paths, and a lower one may exist. Moves between sites are taken to be faster than the step.", "known_errors": ["Against 15 barriers of small molecules on Ru, Rh, Ir and NiAl, derived from measurements (three are those of functionals that match molecular beams, one of them RPBE), the mean absolute error was 0.41 eV (46% of the mean size) in rev-vdW-DF2, 0.50 (55%) in r²SCAN+rVV10, 0.35 (39%) in optB88-vdW and 0.16 (18%) in RPBE. On average rev-vdW-DF2 put the 7 from the gas 0.56 eV (77%) too low, the 5 splittings on the surface 0.29 eV (31%) too low and the 3 recombinations 0.28 eV (22%) too high. In rev-vdW-DF2, 29 differences between them of over 0.2 eV (0.87 on average) were 58% off, and 86% had the right sign. So rev-vdW-DF2 missed our pass mark (0.2 eV and 25%, with differences under 50% off and 85% right in sign). RPBE met it. Trends between faces are barely tested. No measured case had a halogen, a precursor or a large ligand, or was on Mo or a silicide.", "In all 26 whole reactions that were checked against tabulated enthalpies (of metal halides, carbonyls and RuO₄), all four methods put the way from the gaseous precursor to the film too far uphill, by a mean 1.6 to 1.9 eV a molecule (47% to 57% of the mean size). Their spread doesn't show this error, and how it's shared among the steps is unknown.", "That check is of clean faces. Among spectators only two values were checked, water's binding among O on Ru and CO's barrier to burning among O on Rh (with 0.44 of a layer, against the measured 0.5), and the mean absolute error was 0.18 eV (20% of the mean size) in rev-vdW-DF2, 0.33 (37%) in r²SCAN+rVV10, 0.18 (21%) in optB88-vdW and 0.27 (30%) in RPBE. These are too few for a pass.", "A lower arrangement may exist. A fragment that is no step's reactant has seldom had such a start.", "Of 161 random states and tops on covered faces, a search twice as long from another seed found one lower by over 0.1 eV for 29 (18%), by 1.12 eV at most, and only a higher one for 25. It found one for 1 of the 2 that had none.", "In 14 random cases with no spin in the narrower cells, VASP's r²SCAN+rVV10 gave the saddles' heights over their two ends within 0.008 eV of this program's on average (1.0% of their mean size), and 0.04 eV at worst."], "outcome": "The top is a saddle that was converged on DFT's forces, with a negative curvature along its mode. DFT relaxations from its two sides gave the structures before and after it. Those could stop at 0.05 eV/Å, so either may be a shelf and no true minimum.", "top_above_the_reactants_eV": {"covered": {"rev-vdW-DF2": 0.55, "r²SCAN+rVV10": 0.57, "optB88-vdW": 0.57, "RPBE": 0.58, "range": "0.03 eV, 5% of their mean size (0.02 eV without RPBE)"}, "clean": {"rev-vdW-DF2": 1.61, "r²SCAN+rVV10": 1.68, "optB88-vdW": 1.67, "RPBE": 1.71}}, "top_above_the_free_molecule_eV": {"covered": {"rev-vdW-DF2": -5.3, "r²SCAN+rVV10": -5.79, "optB88-vdW": -5.25, "RPBE": -2.69, "range": "3.10 eV, 65% of their mean size (0.54 eV without RPBE)", "signs": "agree"}, "clean": {"rev-vdW-DF2": -0.57, "r²SCAN+rVV10": -0.63, "optB88-vdW": -0.56, "RPBE": 1.54}}, "rise_of_the_top_from_the_clean_face_eV": {"rev-vdW-DF2": -4.73, "r²SCAN+rVV10": -5.16, "optB88-vdW": -4.68, "RPBE": -4.23, "range": "0.93 eV, 20% of their mean size (0.48 eV without RPBE)", "signs": "agree"}, "rates": {"about": "By transition-state theory, at kT/h over the highest in free energy of the top and the two sides, with no tunnelling, diffusion or count of equivalent paths. Where two fragments meet, a constant is per site, and is to be multiplied by both coverages. The adsorbate's atoms vibrate harmonically on a rigid slab, with imaginary modes and those under 50 cm⁻¹ raised to that, which understates the entropy of what is loosely bound. They leave out the layer's own vibrations and the entropy of its arrangements. The products apart have no energy here, so no rise to them is counted.", "°C": [200, 300, 400], "forward": {"rev-vdW-DF2_zero_point_change_to_the_top_eV": -0.16, "rev-vdW-DF2_prefactor_over_the_top_at_300_°C_per_s": "1.2e+13", "log10_rate_constant_per_s": {"rev-vdW-DF2": [8.9, 9.7, 10.3], "r²SCAN+rVV10": [8.7, 9.5, 10.1], "optB88-vdW": [8.7, 9.5, 10.1], "RPBE": [8.6, 9.4, 10.0], "range": [0.3, 0.3, 0.3], "range_without_RPBE": [0.2, 0.2, 0.2]}}, "from_the_gas": {"about": "Of an ideal gas that is trapped at every collision, and then either leaves or takes this step, on 15 sites a nm².", "collisions_per_site_and_s_at_10_Pa": [5600.0, 5100.0, 4700.0], "log10_chance_per_collision": {"rev-vdW-DF2": [0.0, 0.0, 0.0], "r²SCAN+rVV10": [0.0, 0.0, 0.0], "optB88-vdW": [0.0, 0.0, 0.0], "RPBE": [0.0, 0.0, 0.0], "range": [0.0, 0.0, 0.0], "range_without_RPBE": [0.0, 0.0, 0.0]}}}, "in_rev-vdW-DF2": {"apart": {"Ti(N(CH3)2)2Cl2*": "Ti to 6 Ti; C to 1 Ti (×4); H to 1 Ti (×4); N to 2 Ti (×2); Cl to 1 Ti (×2)", "H*": "H to 3 Ti"}, "along_the_path": {"before": {"eV_against_the_top_on_the_structures_mesh": -0.54, "parting_C7–H10_Å": 1.11, "bonded": "Ti to 6 Ti; C to 1 Ti (×4); H to 1 Ti (×4); N to 2 Ti (×2); Cl to 1 Ti (×2)"}, "top": {"eV_against_the_top_on_the_structures_mesh": 0.0, "parting_C7–H10_Å": 1.55, "bonded": "Ti to 7 Ti; C to 1 Ti (×4); H to 1 Ti (×4); N to 2 Ti (×2); Cl to 1 Ti (×2)"}, "after": {"eV_against_the_top_on_the_structures_mesh": -1.0, "parting_C7–H10_Å": 2.74, "bonded": "Ti to 7 Ti; C to 1 Ti (×4); H to 1 Ti (×3); N to 2 Ti (×2); H to 3 Ti; Cl to 1 Ti (×2)"}}, "at_the_top": {"bonds_to_the_slab_Å": {"Ti1–Ti(l)": [2.83, 2.84, 2.86, 3.02, 3.21, 3.38, 3.4], "C2–Ti(l)": [2.5], "H3–Ti(l)": [2.07], "N6–Ti(l)": [2.18, 2.21], "C7–Ti(l)": [2.19], "H10–Ti(l)": [1.82], "C11–Ti(l)": [2.42], "H12–Ti(l)": [2.11], "N15–Ti(l)": [2.13, 2.32], "C16–Ti(l)": [2.51], "H19–Ti(l)": [2.12], "Cl20–Ti(l)": [2.45], "Cl21–Ti(l)": [2.42]}, "own_bonds_Å": {"Ti1–N6": 2.39, "C2–N6": 1.48, "N6–C7": 1.46, "Ti1–N15": 2.36, "C11–N15": 1.47, "N15–C16": 1.47, "Ti1–Cl20": 2.55, "Ti1–Cl21": 2.56}, "bader_charge_e": "not given, as its basins were doubtful", "work_function_eV": {"the_layer_alone": 3.64, "with_it": 3.35}, "wavenumbers_cm-1": "1062i 70 81 92 124 145 152 158 164 172 194 202 209 215 229 241 244 272 281 300 328 330 339 360 394 485 494 535 821 864 887 970 1017 1069 1072 1078 1098 1115 1120 1185 1195 1357 1358 1373 1388 1394 1413 1418 1502 1519 1539 1565 2590 2632 2655 2864 2903 2934 2957 2965 2993 2998 3077", "structure_Å": "Ti1 0.00 0.00 3.12; C2 -0.48 -3.17 4.36; H3 0.44 -3.58 3.84; H4 -0.10 -2.85 5.34; H5 -1.16 -4.02 4.45; N6 -1.12 -2.04 3.64; C7 -2.54 -2.01 3.99; H8 -2.93 -1.01 4.19; H9 -2.81 -2.72 4.77; H10 -3.56 -2.66 3.02; C11 2.46 1.89 4.25; H12 3.14 1.17 3.71; H13 2.95 2.89 4.31; H14 2.41 1.46 5.26; N15 1.14 2.00 3.60; C16 0.45 3.14 4.24; H17 1.12 4.01 4.34; H18 0.02 2.86 5.22; H19 -0.45 3.49 3.64; Cl20 1.94 -1.16 4.30; Cl21 -1.95 1.14 4.32; Ti(l) 0.07 2.52 1.84; Ti(l) 1.44 0.00 0.46; Ti(l) 2.73 -1.68 2.04; Ti(l) -1.12 0.10 0.49; Ti(l) 0.22 -2.62 2.02; Ti(l) -2.49 1.71 2.03; Ti(l) -2.35 -2.07 1.80; Ti(l) 2.65 2.02 1.84"}}, "doubts": ["Some of these results are doubtful; see the notes after them."], "notes_on_the_results": {"doubts": ["Ti(N(CH3)2)2Cl2* moves distant atoms of the slab or the layer by up to 0.78 Å, so its energy may include a change of the face itself.", "Ti(N(CH3)2)2Cl2* has a moment in r²SCAN+rVV10 that differs from rev-vdW-DF2's by over 2 μB, so that energy may include the slab's own magnetism.", "Ti(N(CH3)2)2Cl2* had the program's warning on its electronic state: changed order, unconfirmed state.", "On PET-MAD 74 of 112 starts of Ti(N(CH3)2)2Cl2* broke up, so it may split as it lands. Its state is only the lowest that stayed whole.", "H* moves distant atoms of the slab or the layer by up to 0.86 Å, so its energy may include a change of the face itself.", "H* had the program's warning on its electronic state: changed order, unconfirmed state.", "The top moves distant atoms of the slab or the layer by up to 0.81 Å, so its energy may include a change of the face itself.", "The top had the program's warning on its electronic state: changed order, unconfirmed state.", "The layer alone had the program's warning on its electronic state: changed order."]}, "run_times": ["a search for a fragment's layers with the learned potential PET-MAD (114 atoms): 2,484 s on 16 vCPUs (AMD EPYC).", "anneals by molecular dynamics, and relaxations with a learned potential, and not DFT (109 atoms): 107 s on one shared H100.", "relaxations with a learned potential, and not DFT (109 atoms): 1 s on one shared H100.", "rev-vdW-DF2 relaxation of a slab in our DFT code, 3 runs (109 atoms): 219 to 333 s each on 16 vCPUs (AMD EPYC, Intel Xeon).", "rev-vdW-DF2 single point on a slab in our DFT code, with a search for lower electronic states, 3 runs (109 atoms): 36 to 718 s each on 16 vCPUs (AMD EPYC, Intel Xeon).", "a search for a fragment's poses with the learned potential PET-MAD (130 atoms): 4,683 s on 16 vCPUs (Intel Xeon).", "a search for a step's saddles with the learned potential PET-MAD (130 atoms): 1,013 s on 16 vCPUs (AMD EPYC).", "rev-vdW-DF2 search for a saddle and its ends in our DFT code, with the learned potential PET-MAD choosing the steps (130 atoms): 5,156 s on 16 vCPUs (AMD EPYC).", "r²SCAN+rVV10 single point on a slab in our DFT code, with a search for lower electronic states, 2 runs (109 to 130 atoms): 261 to 441 s each on 16 vCPUs (AMD EPYC, Intel Xeon).", "optB88-vdW single point on a slab in our DFT code, with a search for lower electronic states, 2 runs (109 to 130 atoms): 60 to 73 s each on 16 vCPUs (AMD EPYC).", "RPBE single point on a slab in our DFT code, with a search for lower electronic states, 2 runs (109 to 130 atoms): 125 to 184 s each on 16 vCPUs (Intel Xeon).", "r²SCAN+rVV10 single point on a slab in our DFT code, with a search for lower electronic states, 2 runs (109 to 130 atoms): 2,015 to 2,853 s each on 32 vCPUs (AMD EPYC).", "rev-vdW-DF2 single point on a slab in our DFT code, with a search for lower electronic states (130 atoms): 469 s on 32 vCPUs (AMD EPYC).", "rev-vdW-DF2 force constants of an adsorbate by finite differences in our DFT code, 4 runs (130 atoms): 1,577 to 3,285 s each on 16 vCPUs (AMD EPYC, Intel Xeon)."]}